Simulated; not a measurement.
{"formula": "Ag2CuAuF6", "space_group": "P-1", "property": "Mössbauer parameters", "of": {"nucleus": "197Au"}, "method": {"name": "r²SCAN", "program": "dft", "known_error": "Those of linear gold(I) were 11 to 38% too small, and those of square-planar gold(III) up to 1.9 mm/s off, most of all where the measured one is near zero. These runs use the DFT code's usual PAW data, as the ground state did."}, "notes": ["The hyperfine field rests on the calculated magnetic order, leaves out its orbital and dipolar parts, which can be as large, and isn't given as a value. It has hardly been tested at this nucleus, and may be several times off.", "Spin–orbit coupling is left out, which can move the gradients at and beside Au. In our tests it moved some heavy elements' by next to nothing, and Bi's in Bi₂Se₃ by over half.", "The gradients are those of the magnetic state, whose order, uneven filling of the orbitals or slight distortion can give a site a gradient or an asymmetry that the structure's symmetry forbids.", "The line was fitted to shifts from −1.47 to +2.45 mm/s, so one outside that range may be further off.", "The remaining notes are on the crystal's structure and ground state.", "r²SCAN can choose the wrong magnetic order, or give one to a crystal that really has none."], "caution": "The crystal's structure or ground state is in some doubt; see the notes after the results.", "structure": {"cell": {"a": 5.114, "b": 5.665, "c": 5.63, "alpha": 116.84, "beta": 89.62, "gamma": 108.71}, "sites": [["Ag", "2i", 0.3011, 0.4908, 0.7092], ["Cu", "1a", 0, 0, 0], ["Au", "1f", 0.5, 0, 0.5], ["F", "2i", 0.1156, 0.8016, 0.5841], ["F", "2i", 0.2548, 0.3573, 0.0796], ["F", "2i", 0.2859, 0.9154, 0.1352]], "relaxed_in": "r²SCAN", "starting_structure": "a calculated one from the Alexandria database"}, "values": {"sites": {"Au": {"isomer_shift_mm_per_s": null, "quadrupole_splitting_mm_per_s": 0.63, "Vzz_1e21_V_per_m2": 5.71, "asymmetry": 0.51, "Vzz_axis": "at 90° to its shortest bond (to F)", "contact_hyperfine_field_T": null}}}, "ground_state": {"method": "r²SCAN", "program": "dft", "energy_above_hull_meV_per_atom": 68, "magnetic_order": "antiferromagnetic"}, "notes_on_the_results": {"notes": ["The parameters are for atoms at rest. Velocities are for the γ ray of 77.3 keV. The splitting has the sign of eQVzz, for the ground level's tabulated quadrupole moment Q of +547 mb (Stone, IAEA, INDC(NDS)-0833, 2021).", "At Au the isomer shift comes out as −3.85 mm/s.", "At Au the calculation gives a contact hyperfine field of size 151.9 T.", "By Löwdin's projections in the DFT code, Au's d orbitals hold 9.24 electrons, and dxy + dx²−y² − (dxz + dyz)/2 − dz² is −0.45, with z along the axis of Vzz. These counts move charge from anions to cations, so they compare only between sites with like neighbours, and to about 0.03 electron. A positive imbalance makes Vzz more positive, but uneven p orbitals, which aren't counted, often outweigh it.", "The isomer shift is against a source in Pt, from the density at the nucleus by a straight line that is fitted to the measured shifts of 12 sites. It misses those by nearly a fifth of their range, so the shift isn't given as a value.", "The remaining notes are on the crystal's structure and ground state.", "Without a U, the gap in r²SCAN of a compound with moments on an open d shell can be several times too narrow."]}, "run_times": {"this_property": ["r²SCAN single point with electric field gradients (20 atoms, 144 k-points, spin-polarised): 26 s on 16 vCPUs (Intel Xeon).", "r²SCAN single point (20 atoms, 144 k-points, spin-polarised): 72 s on 16 vCPUs (AMD EPYC).", "Together these used 26 vCPU-minutes."]}}